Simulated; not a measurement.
{"fragment": "star-C4", "formula": "C4", "abbreviations": {"star-C4": "three bare carbon atoms around a fourth, C4"}, "face": "CoSi(100)", "about": "Part of a survey of atoms and small clusters of C, B, Si and P, some with N or O, which a precursor or co-reactant might leave in the thermal atomic layer deposition of CoSi on itself. The slab was cut from the crystal at rev-vdW-DF2's lattice (a = 4.419 Å), and is 7.5 Å thick, with its lowest 50% of atoms held and Co and Si outermost. In rev-vdW-DF2 it had the lowest surface energy, by only 1 to 3%, of 29 endings of 6 low-index faces that aren't polar, each in its smallest cell, at chemical potentials midway between those of the film's equilibria with its two neighbouring solids. In rev-vdW-DF2's tests of this slab with Cl, CO and an adatom, a finer k-mesh than the energies' moved an energy of adsorption by up to 0.008 eV (0.5%), a wider cell (where the site was the same) by 0.005 eV (0.3%), and more held layers by 0.01 eV (0.7%), where the percentages are of those energies' mean size. The clean slab has no moment in rev-vdW-DF2, but r²SCAN+rVV10 has a magnetic state that is 20 meV an atom lower, which isn't used.", "method": "Plane-wave PAW DFT. rev-vdW-DF2 made the structures and vibrations, from starts that learned potentials proposed, and r²SCAN+rVV10, optB88-vdW and RPBE are single points on those structures. optB88-vdW is close kin to rev-vdW-DF2, so their agreement shows little, and RPBE has no dispersion, so it binds large fragments too weakly. A star marks what is adsorbed. Each fragment is alone in its cell on a clean face, where a film that grows is crowded and rough. Energies are electronic, with no zero-point energy unless they say so. The slab is Co48Si48, with its lowest 48 atoms held, in a cell of 1.17 nm² by 22.5 Å, with a dipole correction. Its k-mesh is 2×2 shifted for structures and 3×3 for energies, which are extrapolated from a Gaussian smearing of 0.2 eV. Each energy had a search for lower electronic states. rev-vdW-DF2's also tested for a magnet, and the other methods have spin only where it found one. Free molecules and solids were relaxed in rev-vdW-DF2 too, in cells and meshes of their own, and each method has one cutoff for them and the slab. Atoms count as bonded within 1.22 times the sum of their covalent radii plus 0.1 Å, and hollows of different stacking aren't told apart. Wavenumbers are with the slab held still, so by the reduced mass the stretch of a bond to one of its atoms is too low, by up to about half where that atom is much the lighter.", "search": "The learned potential PET-MAD relaxed 112 starts, which were made by docking it at random sites. It then tried 64 changes to the lowest. Another learned potential relaxed 144 more starts. DFT relaxed 2 of the proposed structures.", "known_errors": ["Against 9 binding energies of H, O and small molecules on Ru, Rh and Ir, derived from measurements, the mean absolute error was 0.33 eV (29% of the mean size) in rev-vdW-DF2, 0.49 (43%) in r²SCAN+rVV10, 0.33 (29%) in optB88-vdW and 0.29 (25%) in RPBE. In rev-vdW-DF2, all of them were too strong. RPBE's error is mostly that of NH₃ and two alkanes, which it binds too weakly or not at all. In rev-vdW-DF2, 7 differences between them of over 0.2 eV (0.61 on average) were 25% off, and 100% had the right sign. So rev-vdW-DF2 missed our pass mark (0.2 eV and 25%, with differences under 50% off and 85% right in sign). Trends between faces are barely tested. No measured case had a halogen, a precursor or a large ligand, or was on Mo or a compound.", "No measured case had B, Si, P, a bare cluster or a C–C scission, and the error in an energy of formation grows with each atom.", "A random 75 early fragments were searched again, about three times as hard and from another seed. In rev-vdW-DF2 that found a state over 0.1 eV lower (3% of a mean formation energy) in 6 of them, by at most 0.8 eV. The larger ones among them had had about 50 to 65 starts on PET-MAD, where later ones have 112."], "first_starts_that_became_something_else_on_PET-MAD": {"CCCC*": 22, "cyclo[C(C)CC]*": 6, "[C]1[C]2[C][C]12*": 2}, "formation_energy_eV": {"reaction": "4 CH4(g) → star-C4* + 8 H2(g)", "rev-vdW-DF2": 8.19, "r²SCAN+rVV10": 8.85, "optB88-vdW": 8.26, "RPBE": 9.71, "range": "1.52 eV, 17% of their mean size (0.66 eV without RPBE)", "signs": "agree"}, "formation_energy_per_atom_eV": {"rev-vdW-DF2": 2.05, "r²SCAN+rVV10": 2.21, "optB88-vdW": 2.06, "RPBE": 2.43}, "in_rev-vdW-DF2": {"bonded": "C to 2 Co and 1 Si (×2); C to 1 Co; C to 2 Co and 2 Si", "bonds_to_the_slab_Å": {"C1–Co(s)": [1.88, 2.14], "C1–Si(s)": [1.91], "C2–Co(s)": [1.95], "C3–Co(s)": [1.82, 2.23], "C3–Si(s)": [1.87], "C4–Si(s)": [1.81, 1.96], "C4–Co(s)": [2.12, 2.28]}, "own_bonds_Å": {"C1–C2": 1.46, "C2–C3": 1.46, "C2–C4": 1.48}, "bader_charge_e": -3.42, "bader_charges_e": {"C1": -0.97, "C2": -0.05, "C3": -0.93, "C4": -1.47}, "work_function_eV": {"clean": 4.79, "with_it": 4.95}, "d_band_centre_of_the_bonded_atoms_when_clean_eV": -1.12, "largest_move_of_a_slab_atom_Å": 0.49, "wavenumbers_cm-1": "343 355 421 471 490 554 674 695 777 980 1099 1143", "poses_and_their_eV_above_it_on_the_structures_mesh": [["C to 2 Co and 1 Si (×2); C to 1 Co; C to 2 Co and 2 Si", 0.0], ["C to 1 Co and 2 Si; C to 1 Co; C to 2 Co and 1 Si (×2)", 0.47]], "structure_Å": "C1 0.00 0.00 0.80; C2 1.11 -0.90 1.10; C3 0.72 -2.29 0.93; C4 2.45 -0.51 0.61; Co(s) 0.98 -0.96 -0.84; Si(s) -0.02 1.49 -0.40; Co(s) -1.69 -0.14 0.01; Si(s) -1.02 -2.30 0.23; Co(s) 1.65 -3.47 -0.11; Si(s) 3.17 -1.85 -0.62; Si(s) 2.63 1.23 0.14; Co(s) 4.63 -0.19 0.04"}, "run_times": ["a search for a fragment's poses with the learned potential PET-MAD (100 atoms): 553 s on 16 vCPUs (Intel Xeon).", "relaxations with a learned potential, and not DFT (100 atoms): 21 s on one shared H100.", "rev-vdW-DF2 relaxation of a slab, 3 runs (96 to 100 atoms): 26 to 172 s each on 16 vCPUs (AMD EPYC, Intel Xeon).", "rev-vdW-DF2 single point on a slab, with a search for lower electronic states, 3 runs (96 to 100 atoms): 20 to 898 s each on 16 vCPUs (AMD EPYC).", "r²SCAN+rVV10 single point on a slab, with a search for lower electronic states, 2 runs (96 to 100 atoms): 140 to 282 s each on 16 vCPUs (AMD EPYC, Intel Xeon).", "optB88-vdW single point on a slab, with a search for lower electronic states, 2 runs (96 to 100 atoms): 38 to 60 s each on 16 vCPUs (AMD EPYC, Intel Xeon).", "RPBE single point on a slab, with a search for lower electronic states, 2 runs (96 to 100 atoms): 33 to 60 s each on 16 vCPUs (AMD EPYC, Intel Xeon).", "rev-vdW-DF2 force constants of an adsorbate by finite differences in the DFT code (100 atoms): 498 s on 16 vCPUs (Intel Xeon)."]}